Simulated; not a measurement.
{"formula": "CdS", "space_group": "P6_3mc", "property": "point defect", "of": {"defect": "S vacancy", "site": ["S", "2b", "1/3", "2/3", 0.2917]}, "method": {"name": "HSE06 supercell at one k-point, with the atoms held where r²SCAN+rVV10 left them after a search in PBEsol, and corrected for its size", "program": "VASP 6.6.1, with our DFT code for the band gap and the permittivities, and pydefect 0.10.1 for the correction", "known_error": "Seven anion vacancies' levels were 0.5 eV from measured ones on average."}, "notes": ["Charges from +2 to 0 were calculated, in a supercell of 84 atoms whose images lie 11.0 Å apart. There, at one mean-value k-point, away from Γ, VASP relaxed nine defect structures with PBEsol, and then, with r²SCAN+rVV10, the best at each charge that the defect held. A relaxation stops, often at its first step in the second functional, once it is predicted to gain under 4 meV more in the first or 8 meV in the second, and that gain is counted. One that runs out of steps may have up to 50 meV left. The size correction (after Kumagai and Oba) uses a static permittivity of 8.8 to 8.9 by axis. Of three sites it is on the one that is lowest at a charge of +2, by 0.06 and 0.09 eV in PBEsol. Its other charges were started only there, and on another site its levels may differ.", "The remaining notes are on the crystal's structure and ground state.", "A crystal with this formula and space group has been made, but this one began from another, predicted structure, and needn't have the same arrangement of atoms.", "The gap in r²SCAN+rVV10 is typically 20 to 30% too narrow, by our tests."], "caution": "Some of these results are doubtful; see the notes after them.", "values": {"host_band_gap_eV": 2.17, "stable_charges": null, "transition_levels": [{"charges": "+2/0", "above_valence_band_eV": null, "below_conduction_band_eV": null}]}, "structure": {"cell": {"a": 4.139, "c": 20.245}, "sites": [["Cd", "2a", 0, 0, 0], ["Cd", "2b", "1/3", "2/3", 0.1665], ["Cd", "2b", "1/3", "2/3", 0.8332], ["S", "2a", 0, 0, 0.1252], ["S", "2b", "1/3", "2/3", 0.2917], ["S", "2b", "1/3", "2/3", 0.9584]], "relaxed_in": "r²SCAN+rVV10", "starting_structure": "a calculated one from the Alexandria database"}, "ground_state": {"method": "r²SCAN+rVV10", "program": "our DFT code", "energy_above_hull_meV_per_atom": 0, "magnetic_order": "none"}, "notes_on_the_results": {"notes": ["VASP then ran HSE06 on two of the defect's structures and on the perfect cell, with the atoms held. Those are the states that were stable in r²SCAN or might become so, and the hybrid hasn't tested any other charge. The valence-band top is the perfect cell's highest level, moved by r²SCAN's step from its k-point to the true top, and the gap of 2.2 eV is HSE06's by our DFT code.", "As the Fermi level rises through the gap, the defect's charge seems to go from +2 to 0. (+2/0) isn't settled: at a charge of +1, the search for a trapped electron found only one that has at most a quarter of its orbital on any one atom, and whose depth this method can't give. Such a carrier can still be a small polaron that one atom shares with its neighbours. By r²SCAN or r²SCAN+rVV10, with the self-interaction taken out, most that we examined had over two thirds of their orbital on seven atoms. Whatever that state's energy, the charges +2 and 0 cross 1.32 eV above the valence-band top and 0.85 eV below the conduction-band bottom. The charge of 0 may not be stable at all, since the state at a charge of +1 may lie lower. No negative state was found to be stable in the gap.", "Counting from the valence-band top, the study from r²SCAN+rVV10's energies, in the same gap, has (+2/0) unsettled at 1.08 eV. Not all of that study's levels are settled.", "At a charge of +2, its 4 nearest Cd (at first 2.53 Å away) move about 0.65 Å outwards. At a charge of 0, its 4 nearest Cd (at first 2.53 Å away) move by up to 0.5 Å outwards and 0.6 Å inwards.", "No run was made at a negative charge, since the search stops where PBEsol shows no level of the defect's own for more electrons, so such a state isn't ruled out."]}, "run_times": {"this_property": ["Our DFT code, r²SCAN single point, 2 runs (12 atoms): 14 s (72 k-points) and 17 s (162 k-points) on 4 vCPUs (Intel Xeon).", "Our DFT code, r²SCAN single point with band energies, 2 runs (12 atoms, 72 k-points): 14 s (bands at 3 k-points) and 25 s (bands at 32 k-points) on 4 vCPUs (Intel Xeon).", "Our DFT code, HSE06 single point (12 atoms, 72 k-points): 48 s on 16 vCPUs (AMD EPYC).", "Our DFT code, r²SCAN single point with band energies (12 atoms, 98 k-points, bands at 4 k-points): 17 s on 4 vCPUs (AMD EPYC).", "Our DFT code, r²SCAN DFPT Γ-point phonons, permittivity and Born charges with their ground state (12 atoms, 98 k-points, 200-point k-mesh for the density and further k-points of its own for the field's response): 59 s on 16 vCPUs (AMD EPYC).", "pydefect, finite-size charge corrections, 15 runs: 2 to 8 s each on 4 vCPUs (AMD EPYC), summing to 51 s.", "Its runs, timed or not, include those on the perfect crystal, and the semilocal search for the defect's structures."]}}